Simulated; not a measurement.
{"formula": "NaI", "space_group": "Fm-3m", "property": "a structure, formation energy and energy above competing phases from up to four learned potentials", "method": {"name": "a look by learned potentials, starting from the crystal as relaxed in r²SCAN+rVV10", "program": "UPET 0.3.1; MACE 0.3.16; ASE 3.30", "run_in": "the learned potential PET-MAD", "as_run": ["Learned potentials relaxed the crystal again, with its symmetry kept, so the structure and all values here come from their relaxations and not from DFT's. They give no moments and no gap. This is PET-MAD's structure."], "in_general": "Up to four learned potentials, and not DFT, relax the crystal, its elements and its likeliest competing phases: PET-MAD 1.6 and PET-OMATPES, which learned r²SCAN, and PET-OMat and MACE-MPA-0, which learned PBE. The first that suits it gives the values. None has dispersion or tells magnetic orders apart. For nine in ten dense, nonmagnetic crystals, volume was within 1% of r²SCAN's, and energy above competing phases within 25 meV per atom. ASE relaxes each structure, and our own scripts compare their energies. A gas is taken as a solid, with a fixed correction to r²SCAN's gas in the potentials that learned that functional."}, "notes": ["potential | learned from | space group | volume (Å³ per atom) | formation energy (eV per atom) | height above the lowest mixture (meV per atom) | height above the formula's lowest other listed structure (meV per atom)", "Fixed settings of the potentials' relaxations of a crystal and its competing phases, unless a run says otherwise: BFGS moves the atoms and the cell together, in steps of up to 0.15 Å, until the forces are under 0.003 eV/Å or ten energies in a row lie within 0.04 meV per atom. It stops after 300 steps, or fewer in a cell of over 20 atoms, and has then settled only if its energy moved by under 2 meV per atom in the last fifth of those steps."], "structure": {"cell": {"a": 6.397}, "sites": [["Na", "4a", 0, 0, 0], ["I", "4b", 0.5, 0.5, 0.5]], "relaxed_in": "r²SCAN+rVV10", "starting_structure": "a measured one from the Crystallography Open Database"}, "values": {"volume_in_a_learned_potential_at_its_own_relaxed_structure_in_Å³_per_atom": 33.12, "formation_energy_in_a_learned_potential_at_its_own_relaxed_structures_in_eV_per_atom": -1.489, "energy_above_competing_phases_in_a_learned_potential_at_its_own_relaxed_structures_in_meV_per_atom": -794}, "notes_on_the_results": {"notes": ["Learned potentials relaxed the crystal again, with its symmetry kept, so the structure and all values here come from their relaxations and not from DFT's. They give no moments and no gap. This is PET-MAD's structure.", "Relaxed NaI: space group Fm-3m, 2 atoms in the primitive cell, 33.12 Å³ per atom, 3.76 g/cm³", "{\"group\": \"Fm-3m\", \"cell\": {\"a\": 6.423}, \"sites\": [[\"Na\", \"4a\", 0, 0, 0], [\"I\", \"4b\", 0.5, 0.5, 0.5]]}", "Neighbours: Na has 6 I at 3.21 Å [NaI₆ octahedron]. I has 6 Na at 3.21 Å.", "PET-MAD | r²SCAN | Fm-3m | 33.12 | −1.489 | −794 | −11", "PET-OMATPES | r²SCAN | Fm-3m | 33.48 | −1.495 | −808 | −16", "PET-OMat | PBE | Fm-3m | 34.94 | −1.276 | −672 | −10", "MACE-MPA-0 | PBE | Fm-3m | 34.87 | −1.278 | −661 | −9", "Each potential's energies are on its own scale. It relaxed the elements too, and the listed phases that were likeliest to compete: one compound of another formula and one other structure of this formula. In PET-MAD the energy above these competing phases is −794 meV per atom, which is the height above the mixture.", "In each potential, the lowest mixture is 75% NaI₂ (from Alexandria, space group C2/c) and 25% elemental Na (space group Im-3m), by atoms. In each potential, the formula's lowest other listed structure is NaI (structure by analogy, space group P6_3/mmc).", "Relaxing the crystal took 2 steps in PET-MAD, 2 steps in PET-OMATPES (from PET-MAD's result), 3 steps in PET-OMat and 3 steps in MACE-MPA-0."]}, "run_times": {"this_calculation": ["The learned potentials MACE-MPA-0, PET-MAD, PET-OMat and PET-OMATPES, relaxation in each, 8 runs: from 12 s (2 atoms) to 36 s (6 atoms) on 4 vCPUs, summing to 3.1 min."]}}